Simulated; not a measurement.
{"material": "amorphous SiO₂/largely crystalline HfO₂ with an oxide layer of 75% Ce and 25% Gd", "family": "dipole layers between amorphous silica and largely crystalline hafnia", "design": {"dopant": "Ce", "codopant": "Gd", "share": 25}, "added_cations_1e14_per_cm2": {"Ce": 5.44, "Gd": 1.81}, "method": "Learned potentials made this structure. NEP89 quenched the two films, and PET-MAD relaxed them, and then, with every mass set to 25 u, melted the middle of the stack at 5000 K, held it at 3200 K for 4.5 ps, cooled it to 1400 K in 9 ps and then to 100 K, and relaxed it. r²SCAN in VASP at 420 eV (PAW, Γ point, dipole correction) then relaxed it for up to 12 steps, towards 0.12 eV/Å. Atoms tagged 0 stayed where the potentials put them, and those tagged 2 moved as one body. A threshold shift is the vacuum step of a blank, which is the same stack with a layer of HfO₂, less this stack's. The learned potential is poor for open 4f shells, so it melted Y in place of Gd, and only the DFT relaxation tells the two apart. There Gd is trivalent, with its 4f electrons held in the core, so their levels are left out of the gap. Our DFT code has no PAW file of Eu, Gd or Yb with 4f in the core, so VASP calculated these cells. The undoped ones are our DFT code's.", "check_against_measurements": "This method missed its check: for six elements, differences between mean shifts were 0.32 V off, where 0.25 was allowed and predicting no change gives 0.44. That supports a large change's direction, and not its size. The other quantities are unchecked. No measured shift was compared for Ce. Measured with Gd alone, in other stacks: about −0.35 V from a cap of unknown dose, though +0.11 V without the gate's silicon overlayer (Caraveo-Frescas et al., Applied Physics Letters, 2012).", "limits": "There is no silicon channel, gate metal or fixed charge, and the layer was put at the interface by hand. The potentials have no explicit long-range electrostatics. PET-MAD's energies favour large dipoles more than r²SCAN's do, so it probably exaggerates differences between layers. The slab's free faces can set its gap. The melt's height is fixed by an assumed volume for each oxide, which the added thickness mostly repeats.", "note": "This is one small glass. Its step scatters from glass to glass by 0.6 to 1.2 V, depending on the layer, so only the mean of many is a prediction. A state's shares are of its weight inside VASP's PAW spheres, and another division would give other shares.", "zero_of_the_shifts": "The blank only adds HfO₂ to HfO₂, which should shift nothing, yet its vacuum step lies 0.26 ± 0.05 V from that of the stack with no layer, for an unknown cause. So the zero of these shifts is unsure by about that much, and those from the blank were mostly more negative than the measured ones.", "threshold_shift_of_all_cells_V": {"mean": -0.508, "standard_error": 0.065, "cells": 121, "mean_from_the_stack_with_no_layer": -0.233}, "r2SCAN": {"vacuum_step_hafnia_less_silica_eV": -1.192, "slab_gap_eV": 1.336, "highest_filled_state_shares": {"O": 0.95, "Si": 0.0, "Hf": 0.05, "Ce": 0.0, "Gd": 0.0}, "lowest_empty_state_shares": {"O": 0.01, "Si": 0.0, "Hf": 0.0, "Ce": 0.99, "Gd": 0.0}, "threshold_shift_V": 0.396, "largest_force_left_eV_per_angstrom": 0.385, "dopants": {"Ce": {"effective_coordination_number": 4.97, "oxygen_bond_angstrom": 2.24, "share_of_its_oxygens_on_Si": 0.17, "share_of_its_oxygens_on_Hf": 0.65}, "Gd": {"effective_coordination_number": 4.71, "oxygen_bond_angstrom": 2.226, "share_of_its_oxygens_on_Si": 0.75, "share_of_its_oxygens_on_Hf": 0.38}}, "Si_O_Si_bridges": 43, "oxygens_on_one_Si": 10, "O_O_bonds": 0}, "structure_from_the_learned_potentials": {"cell_angstrom": [10.5, 10.5, 29.0], "elements": "O Si O O Si O O O Si O O O Si Si O O Si O O Si Si Si O O O O O O O Si Si O O Si O Si Si O Si O O O O O O O Si O O Si O Si O Si O Si O O O Si O O O Si O O Si Si O O O O O O Hf O O Hf O Hf O Hf O O Hf O O O O O O Hf O O Hf Hf O O Hf O Hf O O O O O O Hf Hf Hf O Hf O Hf Hf O Hf O O O O Hf O O O Hf Hf O O Hf O O O Hf O O Hf O O O Hf O O O O O Ce O Ce O Ce O O O O O Gd Gd O O Ce O O O Ce O Ce", "tags": "11101001111001111000000001101101110011010000100011111010011010010000101122212222121121212211212111112211211111222112112211221221122212111222122111111111111111111111111", "positions_angstrom": [[9.556, 2.445, 16.885], [7.272, 7.478, 11.738], [5.941, 6.104, 8.971], [5.727, 4.44, 7.107], [7.168, 4.55, 14.516], [9.86, 3.636, 5.708], [4.069, 10.345, 7.446], [0.483, 8.532, 12.556], [0.046, 2.646, 11.545], [6.823, 3.715, 9.404], [8.187, 6.19, 12.124], [3.89, 1.062, 5.104], [5.192, 7.603, 5.892], [7.252, 2.112, 9.243], [1.121, 5.386, 10.306], [3.161, 5.906, 8.97], [1.626, 6.435, 9.172], [2.062, 2.992, 5.456], [9.553, 6.292, 5.866], [6.739, 4.906, 8.265], [4.602, 10.347, 5.901], [10.162, 10.208, 6.333], [0.714, 2.523, 7.644], [4.682, 3.587, 5.019], [3.867, 2.398, 7.362], [7.514, 8.78, 12.674], [1.43, 3.359, 11.864], [0.279, 1.008, 5.536], [8.712, 2.085, 8.521], [8.516, 8.67, 9.18], [3.622, 2.554, 5.743], [1.471, 7.891, 9.964], [2.313, 6.006, 15.06], [4.503, 8.269, 11.331], [6.201, 0.14, 6.068], [4.479, 6.776, 8.735], [1.664, 8.616, 11.466], [0.228, 1.768, 10.183], [4.22, 1.172, 8.388], [3.388, 1.086, 9.721], [7.399, 4.626, 5.131], [4.439, 8.884, 5.194], [8.222, 4.952, 7.578], [5.248, 6.187, 5.097], [5.844, 1.426, 8.713], [1.017, 6.368, 7.573], [5.783, 4.693, 5.515], [9.318, 7.638, 8.201], [9.358, 3.794, 11.509], [1.572, 4.979, 11.852], [4.751, 9.87, 11.402], [3.526, 0.486, 11.245], [4.622, 7.124, 16.123], [8.778, 4.847, 6.032], [9.385, 9.565, 10.156], [7.301, 9.563, 6.571], [8.658, 9.953, 5.792], [3.99, 1.677, 12.182], [2.11, 10.192, 11.37], [10.303, 7.266, 6.957], [7.45, 1.52, 10.733], [10.142, 0.188, 7.888], [4.367, 7.405, 7.262], [9.268, 5.052, 12.563], [7.586, 9.566, 8.174], [0.325, 8.695, 6.303], [10.347, 1.604, 8.655], [0.586, 2.57, 6.028], [6.108, 4.209, 13.35], [6.732, 8.081, 6.169], [10.148, 1.546, 12.653], [4.428, 8.012, 9.754], [8.709, 9.458, 21.966], [5.209, 6.735, 22.165], [1.71, 8.209, 23.551], [6.751, 6.031, 15.008], [3.451, 1.814, 23.975], [10.456, 0.373, 22.445], [5.202, 4.206, 21.969], [10.456, 5.622, 22.452], [6.057, 3.109, 18.212], [5.211, 8.208, 23.556], [3.252, 2.295, 16.892], [7.149, 1.111, 13.268], [6.957, 0.371, 22.452], [3.551, 5.581, 20.299], [6.955, 1.811, 23.98], [3.021, 5.306, 12.447], [10.459, 9.504, 23.918], [1.707, 6.735, 22.163], [5.527, 0.928, 15.437], [8.663, 9.497, 19.748], [1.706, 1.485, 22.159], [6.723, 9.098, 16.123], [8.703, 2.958, 23.556], [1.858, 4.473, 19.794], [8.937, 10.062, 14.395], [3.628, 3.139, 19.761], [6.701, 9.974, 14.293], [6.855, 10.357, 20.248], [1.704, 2.957, 23.552], [6.962, 9.505, 23.928], [7.536, 7.816, 10.186], [8.801, 2.664, 19.343], [3.459, 7.065, 23.975], [0.881, 10.372, 15.316], [9.042, 10.429, 18.092], [3.012, 1.52, 18.749], [8.811, 6.217, 19.732], [3.618, 6.957, 18.103], [10.456, 1.81, 23.976], [3.457, 5.622, 22.45], [8.708, 6.735, 22.164], [5.012, 9.636, 19.724], [1.471, 9.228, 19.87], [8.706, 1.488, 22.163], [10.194, 1.452, 18.629], [0.085, 5.395, 20.289], [3.461, 9.507, 23.927], [10.46, 7.062, 23.979], [10.361, 0.225, 20.371], [8.042, 3.483, 17.76], [5.214, 9.456, 21.97], [5.207, 1.484, 22.166], [10.303, 8.091, 19.799], [8.71, 8.209, 23.553], [6.956, 5.62, 22.453], [4.24, 4.139, 15.392], [3.188, 8.22, 19.704], [3.456, 0.371, 22.449], [6.947, 4.253, 23.93], [1.713, 9.456, 21.965], [9.227, 7.579, 15.885], [5.203, 2.959, 23.555], [4.635, 0.414, 18.171], [7.807, 7.809, 19.074], [5.248, 4.446, 19.735], [8.698, 4.208, 21.972], [6.961, 7.061, 23.981], [1.704, 4.206, 21.969], [5.168, 2.616, 16.352], [10.449, 4.253, 23.926], [3.452, 4.256, 23.927], [8.527, 5.39, 17.949], [5.236, 5.686, 18.211], [1.489, 0.194, 18.449], [10.029, 1.394, 14.921], [2.166, 5.455, 18.038], [6.923, 7.211, 16.906], [2.63, 8.421, 17.045], [4.238, 9.466, 16.198], [7.082, 3.498, 15.791], [8.714, 4.442, 13.98], [5.254, 8.355, 18.233], [4.872, 9.093, 14.205], [5.635, 7.243, 11.958], [8.751, 0.03, 11.905], [5.963, 2.438, 12.129], [7.034, 5.386, 20.337], [1.264, 2.837, 18.777], [2.024, 4.154, 16.072], [3.079, 7.926, 12.047], [3.354, 0.228, 20.37], [0.971, 3.0, 14.825], [4.232, 6.057, 14.156], [0.294, 5.581, 12.754], [0.102, 8.422, 14.845]]}, "structure_after_r2SCAN": {"cell_angstrom": [10.5, 10.5, 29.0], "elements": "O Si O O Si O O O Si O O O Si Si O O Si O O Si Si Si O O O O O O O Si Si O O Si O Si Si O Si O O O O O O O Si O O Si O Si O Si O Si O O O Si O O O Si O O Si Si O O O O O O Hf O O Hf O Hf O Hf O O Hf O O O O O O Hf O O Hf Hf O O Hf O Hf O O O O O O Hf Hf Hf O Hf O Hf Hf O Hf O O O O Hf O O O Hf Hf O O Hf O O O Hf O O Hf O O O Hf O O O O O Ce O Ce O Ce O O O O O Gd Gd O O Ce O O O Ce O Ce", "tags": "11101001111001111000000001101101110011010000100011111010011010010000101122212222121121212211212111112211211111222112112211221221122212111222122111111111111111111111111", "positions_angstrom": [[9.657, 1.984, 16.796], [7.206, 7.392, 11.719], [5.95, 6.116, 8.974], [5.727, 4.44, 7.107], [7.095, 4.433, 14.438], [9.86, 3.636, 5.708], [4.069, 10.345, 7.446], [0.318, 8.436, 12.393], [0.012, 2.53, 11.592], [6.829, 3.709, 9.389], [8.075, 6.036, 11.95], [3.89, 1.062, 5.104], [5.192, 7.603, 5.892], [7.26, 2.11, 9.264], [1.126, 5.3, 10.277], [3.176, 5.872, 8.964], [1.626, 6.364, 9.144], [2.062, 2.992, 5.456], [9.553, 6.292, 5.866], [6.739, 4.906, 8.265], [4.602, 10.347, 5.901], [10.162, 10.208, 6.333], [0.714, 2.523, 7.644], [4.682, 3.587, 5.019], [3.867, 2.398, 7.362], [7.558, 8.517, 12.838], [1.354, 3.323, 11.956], [0.279, 1.008, 5.536], [8.712, 2.08, 8.528], [8.522, 8.682, 9.177], [3.622, 2.554, 5.743], [1.416, 7.82, 9.893], [2.247, 5.903, 15.047], [4.41, 8.245, 11.324], [6.201, 0.14, 6.068], [4.479, 6.776, 8.735], [1.553, 8.558, 11.364], [0.241, 1.745, 10.189], [4.22, 1.172, 8.388], [3.378, 1.064, 9.72], [7.399, 4.626, 5.131], [4.439, 8.884, 5.194], [8.222, 4.952, 7.578], [5.248, 6.187, 5.097], [5.83, 1.426, 8.753], [1.017, 6.368, 7.573], [5.783, 4.693, 5.515], [9.318, 7.638, 8.201], [9.313, 3.662, 11.513], [1.515, 4.936, 11.847], [4.636, 9.85, 11.435], [3.377, 0.44, 11.236], [4.463, 6.934, 16.334], [8.778, 4.847, 6.032], [9.402, 9.572, 10.143], [7.301, 9.563, 6.571], [8.658, 9.953, 5.792], [3.737, 1.596, 12.247], [1.968, 10.134, 11.269], [10.303, 7.266, 6.957], [7.463, 1.469, 10.736], [10.142, 0.188, 7.888], [4.367, 7.405, 7.262], [9.173, 4.964, 12.48], [7.586, 9.566, 8.174], [0.325, 8.695, 6.303], [10.347, 1.604, 8.655], [0.586, 2.57, 6.028], [6.111, 3.991, 13.252], [6.732, 8.081, 6.169], [10.138, 1.424, 12.712], [4.384, 8.017, 9.744], [8.902, 9.146, 21.943], [5.403, 6.423, 22.143], [1.904, 7.897, 23.528], [6.542, 5.874, 14.944], [3.645, 1.502, 23.952], [10.649, 0.061, 22.422], [5.396, 3.894, 21.946], [10.65, 5.31, 22.429], [6.169, 2.72, 18.101], [5.405, 7.897, 23.533], [3.395, 2.203, 16.966], [6.914, 0.737, 13.192], [7.151, 0.059, 22.43], [3.766, 5.281, 20.252], [7.148, 1.499, 23.957], [2.943, 5.308, 12.462], [10.653, 9.192, 23.896], [1.901, 6.423, 22.14], [5.463, 0.674, 15.448], [8.936, 9.077, 19.774], [1.899, 1.173, 22.136], [6.662, 8.85, 16.23], [8.897, 2.646, 23.533], [2.01, 4.147, 19.825], [8.965, 9.931, 14.477], [3.763, 2.834, 19.797], [6.627, 9.712, 14.399], [7.079, 9.972, 20.248], [1.897, 2.645, 23.53], [7.156, 9.193, 23.906], [7.494, 7.909, 10.221], [8.913, 2.475, 19.254], [3.652, 6.753, 23.952], [1.122, 9.582, 15.131], [9.167, 10.116, 18.161], [3.132, 1.257, 18.743], [8.925, 5.672, 19.671], [3.833, 6.628, 18.52], [10.649, 1.498, 23.953], [3.65, 5.31, 22.427], [8.902, 6.424, 22.142], [5.193, 9.349, 19.788], [1.783, 8.946, 19.711], [8.9, 1.176, 22.14], [10.292, 1.152, 18.684], [0.25, 5.065, 20.27], [3.655, 9.195, 23.904], [10.654, 6.751, 23.957], [10.565, -0.06, 20.348], [8.157, 3.078, 17.588], [5.408, 9.144, 21.947], [5.401, 1.172, 22.143], [10.643, 7.859, 19.747], [8.904, 7.897, 23.53], [7.15, 5.308, 22.431], [4.237, 4.009, 15.321], [3.55, 7.929, 20.09], [3.65, 0.059, 22.426], [7.14, 3.941, 23.907], [1.907, 9.144, 21.943], [9.015, 7.156, 15.776], [5.397, 2.647, 23.532], [4.64, -0.006, 18.122], [8.117, 7.367, 19.055], [5.429, 4.035, 19.713], [8.891, 3.896, 21.949], [7.154, 6.749, 23.958], [1.897, 3.894, 21.946], [5.221, 2.444, 16.235], [10.642, 3.941, 23.903], [3.646, 3.944, 23.904], [8.588, 4.985, 17.844], [5.412, 5.3, 18.212], [1.605, 0.031, 18.327], [10.492, 0.922, 14.963], [2.34, 5.17, 18.094], [7.008, 6.942, 16.964], [2.644, 8.169, 17.795], [4.136, 9.103, 16.374], [7.092, 3.349, 15.687], [8.655, 4.49, 13.951], [5.471, 7.964, 18.417], [4.872, 8.686, 14.317], [5.558, 7.214, 11.924], [8.683, -0.102, 11.971], [5.812, 2.188, 12.098], [7.17, 4.996, 20.322], [1.366, 2.565, 18.834], [2.15, 4.032, 16.126], [2.966, 7.904, 12.002], [3.498, -0.018, 20.338], [1.233, 2.595, 14.957], [4.196, 6.062, 14.181], [0.186, 5.57, 12.696], [-0.155, 7.958, 14.55]]}, "run_times": ["melt and quench of 2 cells with the learned potential PET-MAD, 64 runs (167 atoms): 2,707 to 6,148 s each on 4 vCPUs (AMD EPYC, Intel Xeon).", "r²SCAN relaxation in VASP, 127 runs (167 atoms): 1,610 to 22,745 s each on 16 vCPUs (AMD EPYC, Intel Xeon).", "HSE06 single point in VASP, 4 runs (167 atoms): 1,684 to 2,945 s each on 16 vCPUs (AMD EPYC, Intel Xeon).", "r²SCAN relaxation in VASP, with no result as it passed its time limit: 24,004 s on 16 vCPUs (Intel Xeon)."]}